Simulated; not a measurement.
{"formula": "La5NiGe2", "space_group": "Pbam", "property": "magnetic ground state among collinear orders", "method": {"name": "r²SCAN", "program": "dft", "known_error": "On metals of V to Ni other than oxides and halides in our tests, it told rightly whether a magnet has a net moment or is an antiferromagnet in 82 of 96, made strong magnets' net moments 14% too large on average, and gave moments to 13 of 22 that have no magnetic order. Its competing phases and elements may have used any of our builds. Put on one zero, their energies agreed within 0.13 meV per atom in nine of ten, but about one magnetic run in fifty ended in another state."}, "structure": {"cell": {"a": 8.076, "b": 12.662, "c": 4.52}, "sites": [["La", "2a", 0, 0, 0], ["La", "4g", 0.1642, 0.2856, 0], ["La", "4h", 0.1752, 0.5652, 0.5], ["Ni", "2c", 0, 0.5, 0], ["Ge", "4h", 0.0587, 0.8296, 0.5]], "relaxed_in": "r²SCAN", "starting_structure": "a calculated one from the Alexandria database"}, "values": {"magnetic_order": "none", "kind_of_order_is_decided_in_this_method": true, "net_moment_μB_per_formula_unit": 0.0}, "ground_state": {"method": "r²SCAN", "program": "dft", "energy_above_hull_meV_per_atom": 0}, "notes_on_the_results": {"notes": ["No lower state came from starting with parallel spins. The first, coarse run had moments, which died in the relaxation."]}}